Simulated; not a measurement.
{"formula": "UCo2Ge2", "space_group": "I4/mmm", "property": "Bader charges", "method": {"name": "r²SCAN, with Bader's analysis of the density", "program": "our DFT code", "known_error": "In our tests on over 100 crystals, our DFT code's and VASP's mean charges of an element differed by 0.01 e in the median, and by about 0.3 e at most, in perchlorates, where our DFT code's match a calculation with all the electrons."}, "notes": ["A Bader charge is not an oxidation state: in a salt it's usually smaller, and in an alloy it also counts how the atoms share the space.", "Our own script averages the atoms' charges, and gives any maximum of the density on a bond between two like atoms of a non-metal or metalloid to those atoms.", "Electrons between the atoms, as in an electride, count as an atom's unless the density has a maximum there.", "The values leave out spin–orbit coupling.", "The remaining notes are on the crystal's structure and ground state.", "A partly filled 5f shell has several states in r²SCAN, and a calculation can end in one that is up to 0.1 eV per atom above the lowest, with another gap and another ranking of the magnetic orders. In our tests, r²SCAN's volumes for metals with moments on uranium ran from 4% too small to 7% too large.", "DFT can miss strong correlation in the 5f bands of uranium, so the real states at the Fermi level may be quite different.", "r²SCAN can give a metal moments that are too large, or that the real one lacks, and can choose the wrong order."], "caution": "The crystal's structure or ground state is in some doubt; see the notes after the results.", "structure": {"cell": {"a": 4.116, "c": 9.454}, "sites": [["U", "2a", 0, 0, 0], ["Co", "4d", 0, 0.5, 0.25], ["Ge", "4e", 0, 0, 0.3677]], "relaxed_in": "r²SCAN", "starting_structure": "a measured one from the Crystallography Open Database"}, "values": {"mean_charges_e": {"U": 1.57, "Co": -0.29, "Ge": -0.5}, "mean_basin_volumes_Å3": {"U": 20.6, "Co": 13.2, "Ge": 16.6}}, "ground_state": {"method": "r²SCAN", "program": "our DFT code", "energy_above_hull_meV_per_atom": 0, "magnetic_order": "ferrimagnetic"}, "notes_on_the_results": {"notes": ["The remaining notes are on the crystal's structure and ground state.", "The ground state's moments on uranium are the spins alone, without the orbital moments that spin–orbit coupling brings. The real moments on uranium, and their order, may be quite different, and in many such metals they vanish."]}, "run_times": {"this_property": ["Our DFT code, r²SCAN single point with Bader charges (5 atoms, 1,152 k-points, spin-polarised): 43 s on 4 vCPUs (AMD EPYC)."]}}